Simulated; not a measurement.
{"formula": "TiTaNi", "space_group": "Fddd", "property": "plasma frequency and Fermi velocity", "method": {"name": "r²SCAN", "program": "The DFT code and BoltzTraP2 26.3.1", "known_error": "In our tests on 28 metals, its plasma frequencies missed the measured ones by 13% in the median and were mostly too high, most of all in the magnets Fe and FeSn, at 1.7 and 2.6 times the measured."}, "notes": ["BoltzTraP2 interpolated the bands from 615 irreducible k-points. The sums over the Fermi surface are at 300 K, without spin–orbit coupling. The plasma frequency is Drude's, unscreened. All electrons are taken to have one mean free path λ, which isn't calculated. Correlations that make electrons heavier are left out.", "These are the figures of the magnetic order that is given, and can change much with that order."], "caution": "The crystal's structure or ground state is in some doubt; see the notes after the results.", "structure": {"origin_choice": 2, "cell": {"a": 4.819, "b": 8.399, "c": 17.859}, "sites": [["Ti", "16g", 0.125, 0.125, 0.0473], ["Ta", "16f", 0.125, 0.4548, 0.125], ["Ni", "16g", 0.125, 0.125, 0.5006]], "relaxed_in": "r²SCAN", "starting_structure": "a calculated one from the Alexandria database"}, "values": {"plasma_frequency_eV": 2.54, "rms_fermi_velocity_1e5_m_per_s": 2.04, "resistivity_times_mean_free_path_1e-16_ohm_m2": 16.8, "lowest_plasma_frequency_eV": 2.49, "highest_plasma_frequency_eV": 2.57, "resistivity_times_mean_free_path_along_best_axis_1e-16_ohm_m2": 15.9, "resistivity_times_mean_free_path_along_worst_axis_1e-16_ohm_m2": 17.6, "spin_polarisation_of_current_percent": -5}, "ground_state": {"method": "r²SCAN", "program": "dft", "energy_above_hull_meV_per_atom": 16, "magnetic_order": "ferromagnetic", "kind_of_order_is_decided_in_this_method": false}, "notes_on_the_results": {"notes": ["The plasma frequency is 2.57 eV along b, 2.56 along c and 2.49 along a, with a root mean square of 2.54.", "The resistivity times λ is 15.9 × 10⁻¹⁶ Ω m² along b, 16.9 along a and 17.6 along c, with a harmonic mean of 16.8.", "The mean plasma frequency is 1.76 eV for the majority spin and 1.84 eV for the minority spin, which add in squares. In these sums the two spins have 0.40 and 0.49 states per eV and atom, with root-mean-square velocities of 2.10 and 1.99 × 10⁵ m/s. With one relaxation time, the current's spin polarisation is 5%, in favour of the minority spin.", "The remaining notes are on the crystal's structure and ground state.", "Another structure of this formula, one from Alexandria in space group Fmmm, lies 9 meV per atom below the crystal.", "The magnetic order is undecided, since the lowest states are too close to rank with confidence. DFT often gives a metal weak moments that the real one lacks, so this one's may not be real."]}, "run_times": {"this_property": ["r²SCAN single point with band energies, 6 runs (12 atoms, 480 k-points, spin-polarised): from 28 s (bands at 97 k-points) to 1.7 min (bands at 320 k-points) on 16 vCPUs, summing to 5.4 min.", "BoltzTraP2, band interpolation and Boltzmann transport, 3 runs (12 atoms, 21 bands): from 5 s (97 irreducible k-points) to 8 s (615 irreducible k-points) on 4 vCPUs (Intel Xeon), summing to 18 s.", "Together these used 87 vCPU-minutes."]}}